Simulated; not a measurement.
{"conductor": "MoP (WC type)", "boundary": "(41-52) twin boundary", "disorientation_deg": 47, "series": ["The resistance of grain boundaries in MoP (WC type): twins by 180° about the boundary's normal", "The resistance of the (41-52) twin boundary in WC type conductors"], "method": "Landauer transmission at zero bias between two semi-infinite perfect crystals, from plane-wave PAW DFT in our DFT code, in r²SCAN, PBEsol and LAK (the meta-GGA of Lebeda, Aschebrock and Kümmel), all on one structure. The junction's potential comes from a slab of 168 atoms, with about 15 Å or more of each crystal, k-points that span 57 Å or more, Fermi–Dirac occupations at 300 K and no search for lower electronic states. Each crystal's potential comes from a bulk run of its own. The plane waves fade out smoothly around 450 eV in r²SCAN, 300 eV in PBEsol and 570 eV in LAK. The conductance per area, G, is averaged over the electrons' energies at 300 K, with the atoms at rest, and is summed over 415 inequivalent k-points in r²SCAN, which the program refined. With G₁ and G₂ the perfect crystals' ballistic conductances, the specific resistance is 1/G − (1/G₁ + 1/G₂)/2, a formula that takes the arriving electrons' directions to be randomised. 1 fΩ m² is 10⁻¹⁵ Ω m². In r²SCAN, PBEsol and LAK we left out the program's second self-consistent run, at 300 K and on refined k-points.", "structure_found_by": "The clean boundary is flat, ordered and at 0 K. 1,508 trials on interatomic potentials, ranked by the learned potential PET-MAD, proposed its forms, at the crystal's own composition. r²SCAN relaxed the best in a periodic bicrystal, whose boundaries are about 12 Å apart, and this is the lowest that ended soundly, or the simplest that ties with it. It was then set between two perfect crystals at r²SCAN's lattice, which were held at the offset of that bicrystal's grains, and r²SCAN relaxed the 19 Å between them again, in a slab with about 7 Å or more of each.", "tests": "On 15 ordered grain boundaries in 11 conductors, 25 Å of each crystal in the slab changed the resistance by at most 0.5%. Relaxing a region about 10 Å thicker around each of those boundaries changed its resistance by at most 2%. As a second code, SIESTA with TBtrans repeated 200 of our smaller ordered boundaries in PBEsol, on the same structures and by the same formula. Of those, 95 had a guest, and 183 were drawn at random. It gave no result on 2 more. Our DFT code's whole resistance differed from SIESTA's by a median 1.3%, and by at most 20%.", "lab_check": "We found no usable measurement of the resistance of a boundary or fault in such a compound. On elemental metals' clean boundaries this method missed its lab check, as in earlier studies, since real polycrystals resisted up to several times as much.", "results": {"r²SCAN": {"specific_resistance_fOhm_m2": 2.72, "conductance_per_fOhm_m2": 0.2319, "perfect_crystal's_ballistic_conductance_per_fOhm_m2": 0.63, "percent_of_channels_reflected": 63.2, "program's_estimate_of_the_k_sum's_error_in_the_conductance_percent": 0.8}, "PBEsol": {"specific_resistance_fOhm_m2": 2.55, "conductance_per_fOhm_m2": 0.2444, "perfect_crystal's_ballistic_conductance_per_fOhm_m2": 0.648, "percent_of_channels_reflected": 62.3, "program's_estimate_of_the_k_sum's_error_in_the_conductance_percent": 0.7}, "LAK": {"specific_resistance_fOhm_m2": 2.9, "conductance_per_fOhm_m2": 0.2207, "perfect_crystal's_ballistic_conductance_per_fOhm_m2": 0.614, "percent_of_channels_reflected": 64.1, "program's_estimate_of_the_k_sum's_error_in_the_conductance_percent": 0.8}}, "range_across_methods_as_percent_of_their_mean": 13.0, "resistivity_that_one_such_boundary_across_a_line_every_10_nm_would_add_uOhm_cm": {"r²SCAN": 27.2, "PBEsol": 25.5, "LAK": 29.0}, "copper_calculated_likewise": {"boundary": "Σ5 (210)[001] symmetric tilt boundary", "specific_resistance_fOhm_m2": {"r²SCAN": 0.142, "PBEsol": 0.14, "LAK": 0.146}, "this_boundary's_over_that": {"r²SCAN": 19, "PBEsol": 18, "LAK": 20}}, "the_boundary": {"about": "In r²SCAN, for the clean boundary in the periodic bicrystal. A bond joins unlike atoms within 3.07 Å. An atom is disturbed if its neighbours lie, as a root mean square, over a tenth of the shortest bond from their places in either grain.", "lattice_constants_A": [3.235, 3.235, 3.181], "energy_J_m2": 1.899, "excess_volume_A3_per_A2": 0.34, "repeat's_area_A2": 50.5, "the_boundary's_plane_is": "no mirror or glide plane", "disturbed_atoms_per_nm2": 35.6, "net_bonds_missing_per_nm2": 9.9, "shortest_distances_A": {"bicrystal": {"Mo–Mo": 2.64, "Mo–P": 2.35, "P–P": 2.19}, "bulk": {"Mo–Mo": 3.18, "Mo–P": 2.45, "P–P": 3.18}}}, "its_electrons": {"method": "r²SCAN", "percent_reflected_at_0.15_eV_below_the_Fermi_level_at_it_and_0.15_eV_above": [64, 63, 65], "least_and_most_Bader_charge_e": {"between_the_crystals": {"P": [-0.88, -0.49], "Mo": [0.62, 0.83]}, "in_the_lower_crystal": {"P": -0.81, "Mo": 0.81}}}, "structure": {"repeat_in_the_plane_A": [[7.1379, 0.0, 0.0], [1.3694, 7.079, 0.0]], "lower_crystal": {"fills_the_heights_below_A": 3.026, "vectors_A": [[7.1379, 0.0, 0.0], [1.3694, 7.079, 0.0], [-0.7332, 3.099, 0.5707]], "atoms_A": [["Mo", 5.363, 4.591, 6.165], ["P", 3.945, 5.629, 7.877]]}, "atoms_between_A": [["P", 6.783, 2.076, 3.314], ["Mo", 4.631, 3.254, 3.316], ["P", 6.052, 5.173, 3.879], ["Mo", 3.899, 6.352, 3.885], ["P", 3.946, 1.195, 4.454], ["Mo", 1.793, 2.375, 4.453], ["P", 3.212, 4.293, 5.027], ["Mo", 1.061, 5.47, 5.021], ["P", 1.113, 0.313, 5.584], ["Mo", 6.094, 1.5, 5.6], ["Mo", 5.361, 4.595, 6.16], ["P", 7.511, 3.415, 6.181], ["Mo", 3.264, 0.615, 6.73], ["P", 6.785, 6.51, 6.733], ["Mo", 2.524, 3.737, 7.319], ["P", 4.673, 2.551, 7.325], ["Mo", 1.802, 6.784, 7.849], ["P", 3.957, 5.629, 7.883], ["P", 1.823, 1.661, 8.391], ["Mo", 6.817, 2.865, 8.468], ["Mo", 6.094, 5.914, 9.015], ["P", 1.073, 4.754, 9.073], ["P", 6.146, 0.775, 9.495], ["Mo", 3.978, 1.917, 9.56], ["Mo", 3.239, 5.066, 10.126], ["P", 5.339, 3.875, 10.396], ["Mo", 1.167, 0.912, 10.614], ["P", 4.718, 6.91, 10.81], ["P", 2.428, 2.946, 11.186], ["Mo", 7.496, 4.366, 11.354], ["Mo", 5.557, 0.167, 11.702], ["P", 2.107, 6.069, 12.246], ["P", 7.265, 2.157, 12.319], ["Mo", 4.637, 5.142, 12.746], ["P", 3.142, 3.205, 13.237], ["Mo", 5.23, 2.05, 13.553], ["P", 3.862, 0.12, 13.867], ["Mo", 7.429, 6.01, 13.98], ["P", 5.995, 4.172, 14.499], ["Mo", 0.965, 2.945, 14.509], ["Mo", 3.158, 6.891, 15.081], ["P", 6.807, 0.974, 15.101], ["Mo", 3.87, 3.836, 15.629], ["P", 1.745, 4.99, 15.636], ["P", 2.45, 1.885, 16.167], ["Mo", 4.626, 0.707, 16.187], ["P", 4.556, 5.89, 16.775], ["Mo", 6.715, 4.717, 16.778], ["P", 5.299, 2.794, 17.335], ["Mo", 0.311, 1.609, 17.35], ["P", 7.393, 6.773, 17.918], ["Mo", 2.409, 5.595, 17.92], ["Mo", 3.146, 2.482, 18.475], ["P", 0.999, 3.675, 18.487], ["P", 1.727, 0.575, 19.058], ["Mo", 5.24, 6.465, 19.062], ["P", 3.823, 4.543, 19.623], ["Mo", 5.98, 3.367, 19.625], ["P", 4.557, 1.449, 20.193], ["Mo", 6.711, 0.27, 20.199], ["P", 6.661, 5.427, 20.769], ["Mo", 1.676, 4.249, 20.772], ["P", 7.395, 2.33, 21.339], ["Mo", 2.411, 1.151, 21.338]], "upper_crystal": {"fills_the_heights_above_A": 21.623, "vectors_A": [[-7.1379, 0.0, 0.0], [-1.3694, -7.079, 0.0], [0.7332, -3.099, 0.5707]], "atoms_A": [["Mo", 3.144, 2.488, 18.484], ["P", 4.562, 1.45, 20.196]]}}, "run_times": ["r²SCAN relaxation between two leads, in our DFT code (112 atoms): 14 s on one H100.", "r²SCAN transmission in our DFT code (168 atoms): 143 s on one H100.", "PBEsol transmission in our DFT code (168 atoms): 121 s on one H100.", "LAK transmission in our DFT code (168 atoms): 182 s on one H100."]}